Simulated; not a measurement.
{"molecule": "MoCl5(py)", "what": "The cross section and rate for the ionisation of pentachloro(pyridine)molybdenum by electrons, with its polarisability, in the gas", "formula": "C5H5Cl5MoN", "ligands": {"py": "pyridine"}, "about": "Each species is calculated as one molecule in vacuum, in its lowest form found. Molecules are chosen to fill series, and some have never been made.", "series": ["The ions of MCl5(py), in the gas", "The ions of MoCl5L (L neutral), in the gas"], "method": {"structure": "The lowest form found of the neutral, a doublet, from starts that the learned potential OrbMol-v2 proposed. It was relaxed in ωB97X-D3(BJ), in PySCF.", "cross_section": "The binary-encounter-Bethe (BEB) model of Kim and Rudd (Phys. Rev. A 50, 3954), a formula with no fitted constant, on the binding and kinetic energies of Hartree–Fock orbitals from PySCF 2.15.1. Those are in def2-TZVP. The level with the largest share (61%) of the orbital that ωB97X-D3(BJ)'s ion lacks is moved to ωB97M-V's vertical ionisation energy, as is any that lies above that, and the others keep Hartree–Fock's energies, which are often too deep. The rates depend strongly on those levels, so they're rougher than the peak. It's the total over all the ions that a collision gives, but leaves out excitation followed by autoionisation. Orbitals of like energies are listed together. Atoms beyond Ne have that basis uncontracted, and SBKJC core potentials, after Huo and Kim (Chem. Phys. Lett. 319, 576). Ionisation from those cores is left out.", "on_G₀W₀'s_levels": "The same sum, on ωB97X-D3(BJ)'s orbitals in that basis, with their binding energies from PySCF's G₀W₀ (density-fitted, by analytic continuation), and with no level moved. Each estimates a band of the photoelectron spectrum, without spin–orbit coupling, though beyond about 20 eV a real band often breaks up into satellites. Levels that DFT puts deeper than 40 eV only keep DFT's energies, and are marked so. A level's make-up is Löwdin's, in the free atoms' orbitals. Each spin has levels of its own, which only roughly stand for the ion's multiplets.", "dipole_and_polarisability": "ωB97M-V without its VV10 term, in PySCF, with all electrons in x2c-TZVPPall and diffuse functions. The polarisability is the electronic part alone, from the dipole in small static fields."}, "checks_against_measurements": ["On 1 measured peak cross section of a transition metal's compound, BEB on Hartree–Fock's levels is off by 0.30 Å² (2.0%), but that is too few to judge. BEB on G₀W₀'s levels is off by 9.7%.", "The rates, and the cross sections away from the peak, aren't checked.", "On 23 measured first photoelectron bands of transition metals' compounds (mostly closed shells), G₀W₀ is off by a mean of 0.25 eV (2.6%) and at most 0.7 eV, which passes the limit of 5% that was set beforehand. Their deeper levels aren't checked.", "On 16 measured polarisabilities (of hydrides, halides, three metallocenes and OsO4), ωB97M-V is off by a mean of 0.31 Å³ (3.6%), which passes the limit of 6% that was set beforehand, as do its trends. It had no case like this one, so this counts as unchecked."], "doubts": ["Some of these results are doubtful; see the notes after them."], "vertical_ionisation_energy_eV": {"ωB97M-V": 8.88, "PBE0-D3(BJ)": 8.51, "r²SCAN-D4": 8.12, "B2GP-PLYP-D3(BJ)": 8.07}, "Hartree–Fock_orbitals_[binding_eV,kinetic_eV,electrons]": [[10.9, 30.0, 2], [11.4, 26.0, 3], [11.5, 31.0, 1], [11.6, 36.4, 1, "moved to the ionisation energy"], [11.9, 26.2, 4], [12.2, 25.6, 3], [12.2, 26.9, 1], [12.4, 31.9, 1], [12.6, 24.3, 1], [12.7, 30.3, 2], [13.8, 24.3, 3], [13.9, 33.0, 2], [14.0, 23.6, 2], [14.5, 25.4, 2], [14.9, 23.6, 2], [15.3, 29.2, 3], [15.3, 37.9, 2], [15.5, 28.8, 1], [16.3, 30.2, 2], [16.3, 32.5, 1], [17.0, 38.7, 1], [17.3, 32.7, 2], [17.6, 35.6, 3], [18.8, 35.0, 2], [19.4, 42.1, 2], [21.0, 27.9, 2], [24.6, 42.3, 4], [28.9, 16.4, 4], [29.4, 16.1, 2], [29.4, 21.9, 2], [29.5, 37.6, 2], [30.1, 16.0, 2], [30.9, 42.7, 2], [36.1, 49.9, 2], [54.2, 51.0, 2], [56.0, 50.9, 2], [57.2, 50.9, 2], [87.6, 33.4, 2], [307.4, 435.9, 10], [425.9, 601.9, 2]], "BEB_cross_section_Å²": {"10 eV": 0.0908, "12 eV": 0.511, "15 eV": 3.49, "20 eV": 10.2, "30 eV": 20.0, "50 eV": 28.3, "70 eV": 30.1, "100 eV": 29.4, "200 eV": 23.3, "500 eV": 13.6, "1000 eV": 8.26}, "its_peak": {"eV": 75, "Å²": 30.1}, "BEB_rate_coefficient_for_Maxwellian_electrons_m³_per_s": {"kT = 2 eV": {"value": 5.3e-16, "with_the_methods'_highest_and_lowest_ionisation_energies": [5.3e-16, 6.1e-16]}, "kT = 3 eV": {"value": 4.9e-15, "with_the_methods'_highest_and_lowest_ionisation_energies": [4.9e-15, 5.3e-15]}, "kT = 5 eV": {"value": 3.6e-14, "with_the_methods'_highest_and_lowest_ionisation_energies": [3.6e-14, 3.7e-14]}, "kT = 10 eV": {"value": 2e-13, "with_the_methods'_highest_and_lowest_ionisation_energies": [2e-13, 2e-13]}}, "on_G₀W₀'s_levels": {"G₀W₀_levels_[binding_eV,kinetic_eV,electrons,make-up]": [[9.0, 47.1, 1, "55% Cl 3p, 43% Mo 4d"], [10.3, 26.7, 3, "95% Cl 3p"], [10.5, 30.2, 2, "70% C 2p, 28% Cl 3p"], [10.8, 26.4, 4, "94% Cl 3p"], [10.9, 26.9, 4, "89% Cl 3p"], [11.2, 33.4, 2, "66% Cl 3p"], [11.3, 25.0, 1, "82% Cl 3p"], [11.5, 32.0, 2, "49% C 2p, 29% Cl 3p"], [12.3, 24.6, 2, "92% Cl 3p"], [12.4, 32.7, 2, "57% Cl 3p"], [12.6, 24.6, 3, "88% Cl 3p"], [13.1, 27.3, 2, "56% Cl 3p, 26% Mo 4d"], [13.5, 25.5, 2, "65% Cl 3p, 24% Mo 4d"], [13.5, 29.6, 3, "60% Cl 3p"], [13.5, 33.8, 1, "39% Mo 4d, 38% Cl 3p"], [13.7, 29.7, 1, "65% Cl 3p, 25% Mo 4d"], [13.7, 36.6, 1, "46% C 2p, 21% H 1s"], [14.0, 38.1, 1, "58% C 2p, 28% H 1s"], [14.3, 30.7, 2, "64% Cl 3p, 28% Mo 4d"], [15.0, 30.3, 2, "51% C 2p, 35% N 2p"], [15.6, 37.6, 2, "40% C 2p, 26% N 2p"], [15.9, 33.3, 2, "68% C 2p, 24% H 1s"], [17.1, 35.7, 2, "40% C 2p, 37% H 1s"], [17.3, 42.5, 2, "74% C 2p"], [18.8, 27.9, 2, "50% C 2p, 23% H 1s"], [21.6, 43.1, 4, "42% C 2p, 29% C 2s"], [24.0, 16.6, 4, "90% Cl 3s"], [24.5, 16.2, 2, "89% Cl 3s"], [24.8, 31.1, 3, "47% Cl 3s, 30% C 2s"], [24.9, 27.1, 1, "58% Cl 3s, 23% C 2s"], [25.0, 16.7, 2, "76% Cl 3s"], [26.3, 43.4, 2, "53% C 2s, 25% C 2p"], [30.3, 50.3, 2, "39% N 2s, 32% C 2s"], [48.3, 50.7, 2, "98% Mo 4p", "DFT's"], [49.4, 50.6, 4, "98% Mo 4p", "DFT's"], [76.4, 33.5, 2, "98% Mo 4s", "DFT's"], [281.4, 435.4, 10, "99% C 1s", "DFT's"], [394.4, 601.3, 2, "100% N 1s", "DFT's"]], "BEB_cross_section_Å²": {"10 eV": 0.0695, "12 eV": 1.45, "15 eV": 6.13, "20 eV": 14.5, "30 eV": 25.8, "50 eV": 34.6, "70 eV": 36.1, "100 eV": 34.7, "200 eV": 27.1, "500 eV": 15.6, "1000 eV": 9.42}, "its_peak": {"eV": 70, "Å²": 36.1}, "BEB_rate_coefficient_for_Maxwellian_electrons_m³_per_s": {"kT = 2 eV": 9.2e-16, "kT = 3 eV": 7.8e-15, "kT = 5 eV": 5.1e-14, "kT = 10 eV": 2.6e-13}, "agreement": "Its first level, at 8.96 eV, is 1% above ωB97M-V's vertical ionisation energy without its spin–orbit shift. Its peak is 20% above that on Hartree–Fock's levels, and its rate at kT = 3 eV is 59% above theirs."}, "in_ωB97M-V": {"dipole_moment_D": 7.06, "mean_polarisability_Å³": 28.3}, "atoms_in_ωB97X-D3(BJ)_Å": "Mo 0.000 0.000 0.000; Cl -1.701 -0.401 1.436; Cl -0.406 2.266 0.178; Cl 1.699 0.160 1.445; Cl 0.361 -2.271 -0.213; Cl 1.109 0.348 -1.941; C -2.046 0.861 -2.285; C -3.092 0.799 -3.197; C -3.841 -0.373 -3.284; C -3.513 -1.439 -2.448; C -2.455 -1.295 -1.559; N -1.736 -0.167 -1.482; H -1.431 1.755 -2.183; H -3.307 1.663 -3.828; H -4.670 -0.455 -3.992; H -4.067 -2.380 -2.476; H -2.163 -2.100 -0.884", "notes_on_the_results": {"doubts": ["ωB97M-V lies 0.38 eV outside the other functionals' range for the vertical ionisation energy, so the main value is unsure. In smaller compounds of transition metals where it did so, CCSD(T) usually lay towards the others."]}, "run_times": ["ωB97X-D3(BJ) relaxations of a neutral species, with its vibrations, and its single points in four functionals and with spin–orbit coupling, and its ions at that structure, its Hartree–Fock orbitals and its dipole in small fields, in PySCF (17 atoms): 5,027 s on 16 vCPUs (Intel Xeon).", "ωB97X-D3(BJ) single points of a neutral and its cation, with the neutral's Hartree–Fock orbitals and G0W0 levels, in PySCF (17 atoms): 1,243 s on 16 vCPUs (AMD EPYC)."]}